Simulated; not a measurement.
{"formula": "Y2NiIr3P4", "space_group": "P-4m2", "property": "relaxed structure and formation energy", "method": {"name": "r²SCAN", "program": "dft", "known_error": "On compounds other than oxides and halides in our tests, it missed measured formation enthalpies by 0.06 eV per atom and volumes by 1.6% on average. Its competing phases and elements may have used any of our builds. Put on one zero, their energies agreed within 0.13 meV per atom in nine of ten, but about one magnetic run in fifty ended in another state."}, "notes": ["A learned potential took the relaxation's first steps, and DFT finished it. No distortion of lower symmetry was looked for, except any that an order of spins or orbitals brings, so the crystal may be unstable against one.", "The values with spin–orbit coupling rest on a further run, with no atom moved. All the others leave it out.", "The hull is built from a list of measured and predicted phases of these elements, in the same method. Most of those were relaxed by a learned potential and then loosely by DFT, which in a few left the potential's cell as it was.", "In our tests the cohesive energies of 22 transition metals missed by 0.4 eV per atom on average, and a compound carries its elements' errors in proportion.", "The states at the Fermi level are averaged over about 0.1 eV.", "A label such as Ir1 counts that element's sites, in the structure's order.", "Our list of phases has no other structure of this formula, so none was compared."], "structure": {"cell": {"a": 4.116, "c": 9.345}, "sites": [["Y", "2g", 0, 0.5, 0.2539], ["Ni", "1a", 0, 0, 0], ["Ir", "1b", 0.5, 0.5, 0], ["Ir", "2g", 0, 0.5, 0.6154], ["P", "1c", 0.5, 0.5, 0.5], ["P", "1d", 0, 0, 0.5], ["P", "2g", 0, 0.5, 0.8674]], "relaxed_in": "r²SCAN", "before_relaxation": {"source": "a calculated one from the Alexandria database", "space_group": "P-4m2", "cell": {"a": 4.14, "c": 9.399}, "sites": [["Y", "2g", 0, 0.5, 0.2532], ["Ni", "1a", 0, 0, 0], ["Ir", "1b", 0.5, 0.5, 0], ["Ir", "2g", 0, 0.5, 0.6164], ["P", "1c", 0.5, 0.5, 0.5], ["P", "1d", 0, 0, 0.5], ["P", "2g", 0, 0.5, 0.8672]]}}, "values": {"formation_energy_eV_per_atom": -1.057, "energy_above_hull_meV_per_atom": 86, "cohesive_energy_eV_per_atom": 5.84, "band_gap_eV": 0.0, "states_at_fermi_level_per_eV_per_atom": 0.42, "unenhanced_sommerfeld_coefficient_mJ_per_K2_per_mol_of_atoms": 0.99, "density_g_per_cm3": 9.83, "volume_Å3_per_atom": 15.83, "magnetic_order": "none", "formation_energy_with_spin_orbit_eV_per_atom": -1.051, "band_gap_with_spin_orbit_eV": 0.0, "states_at_fermi_level_with_spin_orbit_per_eV_per_atom": 0.42, "dimensions_of_bonding": 3, "is_polar": false, "nearest_neighbours_Å": {"Ir–P": 2.32, "Ni–P": 2.4, "Y–P": 3.09}, "neighbours": {"Y": "8 P (4 at 3.09 and 4 at 3.12 Å), 2 Ni at 3.14 Å and 7 Ir (2 at 3.14, 4 at 3.16 and 1 at 3.38 Å) [1 more P at 3.61 Å]", "Ni": "4 P at 2.40 Å, 4 Ir at 2.91 Å and 4 Y at 3.14 Å [NiP₄ tetrahedron, angles 105 to 118°]", "Ir1": "4 P at 2.40 Å, 4 Ni at 2.91 Å and 4 Y at 3.14 Å [IrP₄ tetrahedron, angles 105 to 118°]", "Ir2": "5 P (4 at 2.32 and 1 at 2.35 Å) and 5 Y (4 at 3.16 and 1 at 3.38 Å) [distorted IrP₅ square pyramid]", "P1 and P2": "4 Ir at 2.32 Å and 4 Y at 3.09 Å", "P3": "3 Ir (1 at 2.35 and 2 at 2.40 Å), 2 Ni at 2.40 Å and 4 Y at 3.12 Å"}, "shortest_distances_of_other_pairs_Å": {"Ir–Ir": 3.62}, "lowest_mixture_of_other_formulas": [{"formula": "Y4Ir8P7", "space_group": "P2_1/m", "share_of_atoms": 0.636, "formation_energy_eV_per_atom": -1.161, "structure_is_by_analogy": true}, {"formula": "Y6Ni20P13", "space_group": "P-6", "share_of_atoms": 0.195, "formation_energy_eV_per_atom": -0.968, "structure_is_from": "the Materials Project"}, {"formula": "IrP2", "space_group": "P2_1/c", "share_of_atoms": 0.097, "formation_energy_eV_per_atom": -0.829, "structure_is_from": "the Materials Project"}, {"formula": "YP", "space_group": "Fm-3m", "share_of_atoms": 0.072, "formation_energy_eV_per_atom": -1.872, "structure_is_from": "the Materials Project"}], "energy_above_that_mixture_meV_per_atom": 86}, "notes_on_the_results": {"notes": ["Through its 8 P, Y shares faces with 4 Y and 5 Ir, edges with 4 Y, 2 Ni and 2 Ir, and corners with 4 Y, 4 Ni and 8 Ir. Through its 4 P, Ni shares edges with 4 Y and 4 Ir, and corners with 8 Y, 4 Ni (Ni–P–Ni 118°) and 4 Ir. Through its 4 P, Ir1 shares edges with 4 Y and 4 Ni, and corners with 8 Y and 8 Ir (Ir–P–Ir 118 to 121°). Through its 5 P, Ir2 shares faces with 5 Y, edges with 4 Ir, and corners with 4 Y, 2 Ni and 6 Ir (Ir–P–Ir 121 to 125°).", "The formation energy is relative to hcp Y (ferromagnetic in r²SCAN, unlike the real metal; the moments lower that metal by about 40 meV per Y atom), ferromagnetic fcc Ni, fcc Ir and black P (measured enthalpies usually start from red P or else from white P, which lies higher).", "No lower state came from starting with parallel or opposed spins."]}, "run_times": {"relaxation_and_ground_state": ["The learned potential PET-OMat, first guess at the structure, which DFT may not use (10 atoms): 9 s on 4 vCPUs (AMD EPYC).", "r²SCAN single point, 12 runs: from 9 s (10 atoms, 216 k-points, light settings) to 50 s (20 atoms, 108 k-points, spin-polarised, light settings) on 4 vCPUs (AMD EPYC), summing to 4.9 min.", "r²SCAN single point (20 atoms, 128 k-points, spin-polarised, light settings): 23 s on 16 vCPUs (AMD EPYC).", "r²SCAN relaxation (10 atoms, 256 k-points, 5 steps): 13 s on 16 vCPUs (AMD EPYC).", "r²SCAN single point with band energies (10 atoms, 294 k-points, bands at 144 k-points): 12 s on 16 vCPUs (AMD EPYC).", "r²SCAN single point with density of states (10 atoms, 147 k-points, 1,176-point k-mesh for the density of states): 13 s on 4 vCPUs (AMD EPYC).", "r²SCAN+SOC single point with density of states (10 atoms, 147 k-points, 1,176-point k-mesh for the density of states): 24 s on 16 vCPUs (AMD EPYC).", "Together these used 40 vCPU-minutes."]}}